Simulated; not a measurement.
{"material": "amorphous Sn₄₃Ga₃₄Zn₂₃ oxide", "family": "amorphous oxide semiconductors", "design": {"base": "Sn", "second": "Zn", "second_percent": 23, "third": "Ga", "third_percent": 34, "fourth": null, "fourth_percent": 0}, "nominal_atomic_percent": {"Ga": 13.08, "O": 61.54, "Sn": 16.54, "Zn": 8.85}, "method": "The learned potential PET-MAD-S 1.6 cooled 6 melts of about 101 atoms (starting temperature 3100 to 3600 K) at 69 to 79 K/ps, with its pressure corrected to DFT's, to 45% of their starting temperature, and then to 300 K in a few ps. r²SCAN+rVV10 then relaxed each glass's atoms and volume at 0 K. Springs kept the hot anions from pairing. So fast a quench leaves more disorder than a real glass has, and the composition may really crystallise or unmix. VASP then calculated the cells in r²SCAN+rVV10 at one k-point, without spin. A cell counts as relaxed if no force is over 0.15 eV/Å. A learned potential proposes how the ions follow a strain or a field, and directions in which it slides are pinned. That can leave one cell's modulus a fifth too high. The moduli are Voigt's averages, an upper bound. Neighbours are counted within 1.32 times the cation's usual distance to its three nearest anions, and their means are over the cations. The mean bond length averages each kind of bond's median. The formation energy is from the elements' crystals and molecules, whose runs had their own cutoff and k-meshes, with no correction. The electrons' responses are plain r²SCAN's. ε∞ is from our DFT code, by perturbation theory on a 3×3×3 mesh, with the cells as VASP had relaxed them. The ions' part of κ is VASP's, with Born charges from a finite field at one k-point. The spectrum is VASP's, of independent electrons on a 3×3×3 mesh, with the empty bands raised by HSE06's shift. Tauc's line is fitted where α is 30,000 to 200,000 per cm, and no gap is given where it ends well below the cells' lowest transitions. The index is at 633 nm, from our DFT code's ε∞, with that spectrum's dispersion.", "check_against_measurements": {"summary": "Against measurements on dense films and bulk glasses of oxides and oxynitrides, this method's mean error, and its root-mean-square error in a change, were: density 1% low and 5% (45 cases); Young's modulus 18% low and 21% (29 cases); index 1% high and 3% (34 cases); dielectric constant κ 3% low and 37% (76 cases); Tauc gap 13% low and 23% (31 cases, and 1 with no value). Over amorphous materials of all sorts, they were 1% high and 2% for 50 bond lengths, and 1% high and 13% for 53 coordination numbers. No formation energy or thermal conductivity was compared. Those cases had ε∞ from VASP's finite field at one k-point, so the index and κ with our DFT code's ε∞ haven't been compared with measurements.", "properties": {"density": {"bar": "met", "least_change_taken_as_resolved": "12%"}, "Young's modulus": {"bar": "missed, with an error in a change of 21% (23% among films), against a bar of 11% and 64% for predicting no change", "least_change_taken_as_resolved": "26%"}, "refractive index": {"bar": "missed, with an error in a change of 4.1% among films, against a bar of 3.5% and 19% for predicting no change", "least_change_taken_as_resolved": "7%"}, "dielectric constant κ": {"bar": "missed, with an error in a change of 37% (45% among films), against a bar of 15% and 90% for predicting no change", "least_change_taken_as_resolved": "57%"}, "mean bond length": {"bar": "missed, with an error in a change of 2.7% among films, against a bar of 2% and 22% for predicting no change", "least_change_taken_as_resolved": "4%"}, "mean coordination number": {"bar": "missed, with an error in a change of 13% (15% among films), against a bar of 10% and 69% for predicting no change", "least_change_taken_as_resolved": "17%"}}}, "density_g_per_cm3": {"mean": 5.953, "standard_error": 0.022, "cells": 6}, "youngs_modulus_gpa": {"mean": 120.026, "standard_error": 2.404, "cells": 6}, "refractive_index": {"mean": 2.04, "standard_error": 0.004, "cells": 4}, "static_dielectric_constant": {"mean": 13.139, "standard_error": 0.346, "cells": 4}, "mean_coordination": {"mean": 5.128, "standard_error": 0.027, "cells": 6}, "mean_bond_length_angstrom": {"mean": 1.999, "standard_error": 0.004, "cells": 6}, "formation_energy_ev_per_atom": {"mean": -1.797, "standard_error": 0.005, "cells": 6}, "reuss_lower_bound_on_youngs_modulus_gpa": 115.409, "neighbours": {"Ga": {"O": {"number": 4.725, "median_distance_angstrom": 1.908}}, "O": {"Ga": {"number": 1.011, "median_distance_angstrom": 1.908}, "Sn": {"number": 1.545, "median_distance_angstrom": 2.059}, "Zn": {"number": 0.652, "median_distance_angstrom": 1.996}}, "Sn": {"O": {"number": 5.78, "median_distance_angstrom": 2.059}}, "Zn": {"O": {"number": 4.519, "median_distance_angstrom": 1.996}}}, "notes_on_the_results": {"remarks": ["HSE06's highest filled and lowest empty levels at Γ, which may be a defect's, lie 2.64, 2.36, 2.59, 2.67 eV apart in the cells. It puts the six levels on each side of the gap 1.20 eV further apart, on average, than r²SCAN does.", "No Tauc gap is given, since the fitted line ends below the cells' lowest transitions.", "The cells' own indices are 2.048, 2.045, 2.033, 2.035, and those cells' mean density is 5.934 g/cm³."]}, "run_times": ["r²SCAN response to a field in our DFT code, 4 runs (96 to 104 atoms): 26 to 31 s each on one H100."]}